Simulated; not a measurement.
{"formula": "PbMnH2Cl8", "space_group": "C2/m", "property": "orbital make-up of the electronic states", "method": {"name": "r²SCAN+U+rVV10 (U = 1.7 eV on Mn), with Löwdin's projections of the states", "program": "our DFT code", "known_error": "In our tests on eleven compounds of Cr to Ni, VASP's U, which acts on other orbitals than our DFT code's, gave the d states 1 to 9 points more of the valence edge, in one made the lowest empty state another band's, and moved the d states' centre up by up to 0.4 eV and the anion's p down by up to 0.6 in the five where those were compared, while another choice of orbitals often changes a share by 10 to 60% of itself."}, "notes": ["Our DFT code projects the states on free atoms' orbitals, made orthogonal by Löwdin's method, and our own script averages over energy, so counts and shares are approximate.", "A shell's centre is the mean energy of the middle 80% of its filled states, over all its element's atoms, and its marks are the means around their 10% and 90% points. Its count includes its share of the bonds, so a formally empty shell has one too.", "Energies are from the valence-band top, and states are counted down to −12 eV, or −17 for Pb 6s, Pb 6p and Cl 3p. A shell may have gaps between its marks, so its centre is a mean and needn't be a level. Weight in a distant band can pull a mark far out, and the centre too.", "The U lowers the filled states of the shell that it acts on and raises the empty ones, so these figures depend on its size.", "The shares of the highest filled and the lowest empty state are means over any states that are degenerate with them. Those within 0.3 eV can differ, since a flatter band nearby can outweigh that state.", "The rest of the states lies in shells that aren't named, such as most elements' outer s, or in no orbital, as between the atoms. Most metals' empty p shells aren't projected on, so their neighbours' counts and shares take in part of that weight.", "These states are calculated without spin–orbit coupling, which would split Pb 6p.", "The remaining notes are on the crystal's structure and ground state.", "In our tests on five chlorides and bromides, the gap in r²SCAN with a U was up to 1.5 eV too narrow.", "r²SCAN+U+rVV10 can choose the wrong magnetic order, or give one to a crystal that really has none."], "structure": {"cell": {"a": 10.005, "b": 7.105, "c": 7.83, "beta": 96.49}, "sites": [["Pb", "2a", 0, 0, 0], ["Mn", "2c", 0, 0, 0.5], ["H", "4i", 0.2679, 0, 0.7784], ["Cl", "4i", 0.2284, 0, 0.5311], ["Cl", "4i", 0.2961, 0, 0.9529], ["Cl", "8j", 0.0025, 0.2336, 0.7035]], "relaxed_in": "r²SCAN+U+rVV10 (U = 1.7 eV on Mn)", "starting_structure": "a calculated one from the Alexandria database"}, "values": {"filled_shells": {"Pb 6s": {"electrons_per_atom": 2.0, "centre_eV": -6.14, "lower_mark_eV": -7.4, "upper_mark_eV": -0.6}, "Pb 6p": {"electrons_per_atom": 1.2, "centre_eV": null, "lower_mark_eV": null, "upper_mark_eV": -1.6}, "Mn 3d": {"electrons_per_atom": 5.0, "centre_eV": -4.03, "lower_mark_eV": -4.7, "upper_mark_eV": -2.0}, "H 1s": {"electrons_per_atom": 0.5, "centre_eV": -5.54, "lower_mark_eV": -5.7, "upper_mark_eV": -4.9}, "Cl 3p": {"electrons_per_atom": 5.4, "centre_eV": -2.01, "lower_mark_eV": -4.5, "upper_mark_eV": -0.5}}, "shares_within_0.3_eV_of_the_valence_band_top_percent": {"Cl 3p": 93, "Pb 6s": 5, "Mn 3d": 1, "the rest": 1}, "shares_within_0.3_eV_of_the_conduction_band_bottom_percent": {"Cl 3p": 58, "Mn 3d": 37, "Pb 6p": 2, "the rest": 3}, "shares_of_the_highest_filled_state_percent": {"Cl 3p": 83, "Pb 6s": 17, "the rest": 1}, "shares_of_the_lowest_empty_state_percent": {"Cl 3p": 57, "Mn 3d": 38, "Pb 6p": 2, "the rest": 3}}, "ground_state": {"method": "r²SCAN+U+rVV10", "program": "our DFT code", "energy_above_hull_meV_per_atom": 54, "magnetic_order": "antiferromagnetic"}, "notes_on_the_results": {"notes": ["Part of Pb 6p lies far down, among the s bands, which pull its lower mark down to −14.7 eV, and can pull its centre too, which comes out at −4.51 eV, so neither is given as a value.", "The remaining notes are on the crystal's structure and ground state.", "The crystal's relaxation began in space group P-1 with 12 atoms in the primitive cell, and ended within 0.03 Å of the higher symmetry of space group C2/m."]}, "run_times": {"this_property": ["Our DFT code, r²SCAN+U+rVV10 single point with density of states (24 atoms, 45 k-points, 360-point k-mesh for the density of states, spin-polarised): 2.2 min on 16 vCPUs (Intel Xeon)."]}}